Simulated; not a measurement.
{"formula": "GaAl3P4", "space_group": "P-43m", "property": "spin–orbit splittings at the band edges", "method": {"name": "r²SCAN with spin–orbit coupling", "program": "dft", "known_error": "In our tests on 11 semiconductors with no atom heavier than tellurium, r²SCAN's split-off energies were typically 5% under the measured ones (in Carrier and Wei, arXiv:cond-mat/0403409), while its gaps are usually too narrow, and its spin splittings have had only one test against measurement (Sakano et al., arXiv:1205.3005)."}, "notes": ["The bands, and so the gap, were made self-consistent with spin–orbit coupling, with no atom moved.", "Coordinates of k are in the reciprocal axes of the conventional cell.", "The remaining notes are on the crystal's structure and ground state.", "The gap in r²SCAN is typically 20 to 30% too narrow, by our tests."], "values": {"r²SCAN_gap_without_the_coupling_eV": 1.94, "r²SCAN_gap_with_the_coupling_eV": 1.92, "valence_top_at": "Γ", "conduction_bottom_at": "near k = (0.04, 0, 0)", "valence_split_off_energy_eV": 0.064, "valence_spin_splitting_meV": 0, "conduction_spin_splitting_meV": 0}, "structure": {"cell": {"a": 5.474}, "sites": [["Ga", "1a", 0, 0, 0], ["Al", "3c", 0, 0.5, 0.5], ["P", "4e", 0.2502, 0.2502, 0.2502]], "relaxed_in": "r²SCAN", "starting_structure": "an ordered model of a disordered alloy, made by putting other elements into a structure from the Materials Project or the Crystallography Open Database and relaxing it with the learned potential PET-OMat"}, "ground_state": {"method": "r²SCAN", "program": "dft", "energy_above_hull_meV_per_atom": 3, "magnetic_order": "none"}, "notes_on_the_results": {"notes": ["Without the coupling, the valence edge at Γ is a threefold level. With it, the edge there is fourfold, counting spins, and a twofold level lies 64 meV lower, which is the split-off energy.", "Without the coupling, the conduction edge isn't a threefold level that lies clear of the other bands, so it gets no split-off energy.", "Spins at the valence edge: the band's two branches lie within 1 meV of each other. At Γ the level is fourfold, or nearly, so no one linear coefficient describes it.", "Spins at the conduction edge: the band's two branches lie within 1 meV of each other. The edge lies 0.048 Å⁻¹ from Γ, where time reversal makes them meet, and 6.1 meV lower than the band there. That is more than the splitting, so the edge has been moved by something else, and no linear coefficient describes it."]}, "run_times": {"this_property": ["r²SCAN+SOC single point with band energies (8 atoms, 54 k-points, with a search for the band edges over many further k-points): 10 s on 16 vCPUs (AMD EPYC)."]}}